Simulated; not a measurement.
{"molecule": "IrClBr2", "what": "How dibromochloroiridium ionises, takes up an electron and breaks into ions, in the gas", "formula": "Br2ClIr", "about": "Each species is calculated as one molecule in vacuum, in its lowest form found. Molecules are chosen to fill series, and some have never been made.", "series": ["The ions of MClBr2, in the gas", "The ions of IrClX2, in the gas", "The ions of IrClₙBr2, in the gas", "The ions of IrCl₃₋ₙBrₙ, in the gas", "The ions of IrClBrₙ, in the gas", "Ions by the loss of Cl from MClBr2, in the gas", "Ions by the loss of Cl from IrClX2, in the gas", "Ions by the loss of Cl from IrCl₃₋ₙBrₙ, in the gas", "Ions by the loss of Cl from IrClBrₙ, in the gas", "Ions by the loss of Br from MClBr2, in the gas", "Ions by the loss of X from IrClX2, in the gas", "Ions by the loss of Br from IrClₙBr2, in the gas", "Ions by the loss of Br from IrCl₃₋ₙBrₙ, in the gas", "Ions by the loss of Br from IrClBrₙ, in the gas"], "method": {"program": "PySCF 2.15.1, with density fitting. Our own code converges most of its orbitals, by direct minimisation, moves the atoms, and does some of its sums in a faster order.", "structures": "Relaxed in ωB97X-D3(BJ) and def2-TZVP (def2-SVP on C and H past 12 atoms), with core potentials beyond Kr, and with diffuse s and p functions for an anion. Differences of its forces gave the harmonic vibrations. Hirshfeld's charges and spins rest on spherical, spin-restricted Hartree–Fock atoms in their ground configurations, with fractional fillings.", "search": "A neutral's shapes, conformers and spins were searched with the learned potential OrbMol-v2, and then with DFT. Each ion was relaxed in its likely spins, first in def2-SVP, from the neutral's structure, from forms that the potential proposed and, with up to 8 atoms, from stretched and bent ones. It's the lowest form that any start reached, even if its bonds changed. Other isomers weren't searched for, and may lie lower.", "energies": "Differences of single points on those structures, with all electrons and scalar relativity (X2C), in x2c-TZVPPall with diffuse s, p and d functions (on H, x2c-TZVPall with a diffuse s). Each electronic state is the lowest found in ωB97X-D3(BJ), and the other methods start from it. Open shells are unrestricted, and so is a singlet where that was found to lower it. The main method is ωB97M-V, whose VV10 term is added after convergence, and B2GP-PLYP is a double hybrid. Each species has the spin that is lowest in ωB97M-V, unless all three other functionals put another lower. PBE0, and r²SCAN more so, tend to spread a hole or an extra electron too widely, which makes such ions too stable. An anion counts only if it holds its electron, in ωB97M-V and at its own structure, since the energy of one that doesn't depends on the basis.", "CCSD(T)": "On BHandHLYP's determinant of the same state, in x2c-QZVPPall with diffuse s to f functions (on H, x2c-TZVPPall with diffuse s and p). The empty orbitals are cut to the natural ones with fillings over about 10⁻⁴, and MP2 adds the rest. The valence is correlated, with the outer core of groups 1 to 12 and the filled d shell of groups 13 and 14. It isn't extrapolated to a complete basis.", "shared_terms": "Every method's value includes the same spin–orbit shift, from two-component X2C with Boettger's screening, in a split-valence basis, with 30% exact and 70% non-collinear Slater exchange, whose spin part is scaled where a transition metal's spin would otherwise change. In tests that scaling itself lowered a state by up to 0.14 eV (2% of an ionisation energy), and which states had it isn't recorded. The shift can also miss much of a degenerate level's lowering, which matters most in small radicals of heavy metals. Adiabatic values and thresholds are for 0 K, with the same unscaled zero-point energies. Vertical ones have none. An affinity is positive where the anion lies below the neutral.", "neutrals_whose_search_was_refined_in_PBE0-D3(BJ)_in_dft": ["IrBr2"]}, "checks_against_measurements": ["On 24 measured vertical ionisation energies of transition metals' compounds (d⁰ and d¹⁰ halides and oxides, metallocenes and two carbonyls), ωB97M-V is off by a mean of 0.22 eV (2.3%), which passes the limit of 5% that was set beforehand, as do its trends. It had no case like this one, so this counts as unchecked.", "On 23 measured adiabatic ionisation energies of transition metals' compounds (small oxides, carbonyls, Cp compounds and three monofluorides), ωB97M-V is off by a mean of 0.22 eV (2.9%), which passes the limit of 5% that was set beforehand, as do its trends. It had no case like this one, so this counts as unchecked.", "On 36 measured adiabatic electron affinities of transition metals' compounds (mostly oxides and carbonyls, with only two halides), ωB97M-V is off by a mean of 0.20 eV (9.8%), which passes the limit of 12% that was set beforehand, as do its trends. It had no case like this one, so this counts as unchecked.", "On 14 measured vertical detachment energies (two thirds of them of metal halides' closed-shell anions), ωB97M-V is off by a mean of 0.13 eV (2.7%), but that is too few to judge. It gave no value for 1 more. Its mean signed error is -2.0%, and its largest is 0.22 eV. Its differences between related molecules are 17% off, and 5 of the 5 that are clearly not zero have the right sign. The other methods' mean errors are PBE0-D3(BJ) 11.1% on 14, r²SCAN-D4 15.0% on 14, B2GP-PLYP-D3(BJ) 5.4% on 14, CCSD(T) 1.2% on 14.", "On 16 measured thresholds of dissociative ionisation (of halomethanes, three hydrides and three carbonyls), ωB97M-V is off by a mean of 0.25 eV (2.1%), which passes the limit of 3% that was set beforehand, as do its trends. It had no case like this one, so this counts as unchecked.", "Vertical affinities and the other thresholds have no check of their own."], "check_of_the_search": "120 of these molecules, of up to 25 atoms, were drawn at random and calculated again from other starts, with twice the search. Of 63 main-group ones, 59 kept their ionisation energies and adiabatic affinity within 0.05 eV (about 0.5% of an ionisation energy), and in 1 a value changed by over 0.2 eV or only one search found the ion. Of 57 with a transition metal, 54 kept their ionisation energies and adiabatic affinity within 0.05 eV (about 0.5% of an ionisation energy), and in none a value changed by over 0.2 eV or only one search found the ion.", "check_in_a_second_code": "Psi4 1.11 repeated ωB97M-V's single points for 56 small molecules drawn at random, from its own first guess and with no search for the electronic state. Of 99 adiabatic ionisation energies and affinities, 88 agree within 0.02 eV (about 0.2% of an ionisation energy, or 1% of an affinity), and 9 differ by over 0.1 eV. In 8 of those Psi4's total energies are the higher, as they would be if it stopped in a higher state. The median difference is 0.3 meV. ", "doubts": ["Some of these results are doubtful; see the notes after them."], "ionisation": {"vertical_ionisation_energy": {"eV": {"ωB97M-V": 9.52, "PBE0-D3(BJ)": 9.25, "r²SCAN-D4": 9.02, "B2GP-PLYP-D3(BJ)": 9.16, "CCSD(T)": 9.35}, "agreement": "They agree on its sign, and span 0.50 eV (5% of ωB97M-V's).", "of_which_eV": {"spin–orbit": 0.1}}, "adiabatic_ionisation_energy": {"eV": {"ωB97M-V": 9.43, "PBE0-D3(BJ)": 9.16, "r²SCAN-D4": 8.96, "B2GP-PLYP-D3(BJ)": 9.08, "CCSD(T)": 9.3}, "agreement": "They agree on its sign, and span 0.47 eV (5% of ωB97M-V's).", "of_which_eV": {"zero-point": 0.01, "spin–orbit": 0.1}}, "the_ion's_relaxation_from_the_neutral's_structure_in_ωB97M-V_eV": -0.1, "the_orbital_that_is_emptied_in_ωB97M-V": {"percent_on": {"Ir 5d": 63, "Br 4p": 34}, "rms_radius_Å": 1.7, "without_that_electron_it_is_a": "quartet"}}, "attachment": {"vertical_electron_affinity": {"eV": {"ωB97M-V": 3.32, "PBE0-D3(BJ)": 3.09, "r²SCAN-D4": 2.91, "B2GP-PLYP-D3(BJ)": 3.13, "CCSD(T)": 3.22}, "agreement": "They agree on its sign, and span 0.41 eV (12% of ωB97M-V's).", "of_which_eV": {"spin–orbit": 0.07}}, "adiabatic_electron_affinity": {"eV": {"ωB97M-V": 3.55, "PBE0-D3(BJ)": 3.26, "r²SCAN-D4": 3.08, "B2GP-PLYP-D3(BJ)": 3.32, "CCSD(T)": 3.44}, "agreement": "They agree on its sign, and span 0.47 eV (13% of ωB97M-V's).", "of_which_eV": {"zero-point": 0.01, "spin–orbit": 0.0}}, "anion's_vertical_detachment_energy": {"eV": {"ωB97M-V": 3.68, "PBE0-D3(BJ)": 3.41, "r²SCAN-D4": 3.22, "B2GP-PLYP-D3(BJ)": 3.55, "CCSD(T)": 3.56}, "agreement": "They agree on its sign, and span 0.46 eV (12% of ωB97M-V's).", "of_which_eV": {"spin–orbit": -0.12}}, "the_ion's_relaxation_from_the_neutral's_structure_in_ωB97M-V_eV": -0.29, "the_extra_electron's_orbital_in_the_relaxed_anion_in_ωB97M-V": {"percent_on": {"Ir 5d": 68, "Br 4p": 19, "Cl 3p": 10}, "rms_radius_Å": 1.8, "without_that_electron_it_is_a": "triplet"}}, "breaking": {"a_threshold_is": "The least energy that an electron has to bring, for two parts at rest in their lowest forms. An ion can appear later than that, since no barrier or rate of breaking is calculated, and attachment happens only at the molecule's resonances, which aren't calculated either. A negative threshold means that the step gives out energy. To break a bond into neutrals or an ion pair, an electron usually has to excite the molecule first, which can take several eV more than the energy given. Only the breaks that are listed were calculated, and another, such as one within a ligand or the loss of H2 or HX, may need less.", "breaks": [{"parts": [{"species": "IrBr2", "name": "iridium dibromide", "spins": {"IrBr2": "quartet", "IrBr2⁺": "quintet", "IrBr2⁻": "triplet"}, "in_ωB97M-V_eV": {"adiabatic ionisation energy": 9.76, "adiabatic electron affinity": 3.18}}, {"species": "Cl", "name": "chlorine atom", "spins": {"Cl": "doublet", "Cl⁺": "triplet", "Cl⁻": "singlet"}, "in_ωB97M-V_eV": {"adiabatic ionisation energy": 12.99, "adiabatic electron affinity": 3.59}}], "thresholds": [{"bond dissociation energy at 0 K": "IrClBr2 → IrBr2 + Cl", "eV": {"ωB97M-V": 2.41, "PBE0-D3(BJ)": 2.64, "r²SCAN-D4": 2.8, "B2GP-PLYP-D3(BJ)": 2.62, "CCSD(T)": 2.49}, "agreement": "They agree on its sign, and span 0.39 eV (16% of ωB97M-V's).", "of_which_eV": {"zero-point": -0.04, "spin–orbit": -0.09}}, {"dissociative ionisation": "e⁻ + IrClBr2 → IrBr2⁺ + Cl + 2 e⁻", "eV": {"ωB97M-V": 12.17, "PBE0-D3(BJ)": 12.08, "r²SCAN-D4": 12.18, "B2GP-PLYP-D3(BJ)": 12.12, "CCSD(T)": 12.15}, "agreement": "They agree on its sign, and span 0.10 eV (1% of ωB97M-V's).", "of_which_eV": {"zero-point": -0.04, "spin–orbit": -0.09}, "dissociation_energy_of_IrClBr2⁺_into_these_in_ωB97M-V_eV": 2.75}, {"dissociative ionisation": "e⁻ + IrClBr2 → IrBr2 + Cl⁺ + 2 e⁻", "eV": {"ωB97M-V": 15.4, "PBE0-D3(BJ)": 15.61, "r²SCAN-D4": 15.82, "B2GP-PLYP-D3(BJ)": 15.5, "CCSD(T)": 15.39}, "agreement": "They agree on its sign, and span 0.43 eV (3% of ωB97M-V's).", "of_which_eV": {"zero-point": -0.04, "spin–orbit": -0.06}, "dissociation_energy_of_IrClBr2⁺_into_these_in_ωB97M-V_eV": 5.97}, {"dissociative attachment": "e⁻ + IrClBr2 → IrBr2⁻ + Cl", "eV": {"ωB97M-V": -0.76, "PBE0-D3(BJ)": -0.4, "r²SCAN-D4": -0.16, "B2GP-PLYP-D3(BJ)": -0.54, "CCSD(T)": -0.68}, "agreement": "They agree on its sign, and span 0.60 eV (79% of ωB97M-V's).", "of_which_eV": {"zero-point": -0.04, "spin–orbit": -0.16}, "dissociation_energy_of_IrClBr2⁻_into_these_in_ωB97M-V_eV": 2.79}, {"dissociative attachment": "e⁻ + IrClBr2 → IrBr2 + Cl⁻", "eV": {"ωB97M-V": -1.17, "PBE0-D3(BJ)": -0.88, "r²SCAN-D4": -0.77, "B2GP-PLYP-D3(BJ)": -0.89, "CCSD(T)": -1.03}, "agreement": "They agree on its sign, and span 0.40 eV (34% of ωB97M-V's).", "of_which_eV": {"zero-point": -0.04, "spin–orbit": -0.05}, "dissociation_energy_of_IrClBr2⁻_into_these_in_ωB97M-V_eV": 2.38}, {"ion pair": "e⁻ + IrClBr2 → IrBr2⁺ + Cl⁻ + e⁻", "eV": {"ωB97M-V": 8.59, "PBE0-D3(BJ)": 8.56, "r²SCAN-D4": 8.6, "B2GP-PLYP-D3(BJ)": 8.61, "CCSD(T)": 8.63}, "agreement": "They agree on its sign, and span 0.07 eV (1% of ωB97M-V's).", "of_which_eV": {"zero-point": -0.04, "spin–orbit": -0.05}}]}, {"parts": [{"species": "IrClBr", "name": "bromochloroiridium", "spins": {"IrClBr": "quartet", "IrClBr⁺": "quintet", "IrClBr⁻": "triplet"}, "in_ωB97M-V_eV": {"adiabatic ionisation energy": 9.91, "adiabatic electron affinity": 3.11}}, {"species": "Br", "name": "bromine atom", "spins": {"Br": "doublet", "Br⁺": "triplet", "Br⁻": "singlet"}, "in_ωB97M-V_eV": {"adiabatic ionisation energy": 11.71, "adiabatic electron affinity": 3.23}}], "thresholds": [{"bond dissociation energy at 0 K": "IrClBr2 → IrClBr + Br", "eV": {"ωB97M-V": 1.81, "PBE0-D3(BJ)": 2.15, "r²SCAN-D4": 2.31, "B2GP-PLYP-D3(BJ)": 2.14, "CCSD(T)": 1.99}, "agreement": "They agree on its sign, and span 0.50 eV (28% of ωB97M-V's).", "of_which_eV": {"zero-point": -0.03, "spin–orbit": -0.2}}, {"dissociative ionisation": "e⁻ + IrClBr2 → IrClBr⁺ + Br + 2 e⁻", "eV": {"ωB97M-V": 11.72, "PBE0-D3(BJ)": 11.74, "r²SCAN-D4": 11.84, "B2GP-PLYP-D3(BJ)": 11.82, "CCSD(T)": 11.79}, "agreement": "They agree on its sign, and span 0.12 eV (1% of ωB97M-V's).", "of_which_eV": {"zero-point": -0.03, "spin–orbit": -0.21}, "dissociation_energy_of_IrClBr2⁺_into_these_in_ωB97M-V_eV": 2.29}, {"dissociative ionisation": "e⁻ + IrClBr2 → IrClBr + Br⁺ + 2 e⁻", "eV": {"ωB97M-V": 13.52, "PBE0-D3(BJ)": 13.9, "r²SCAN-D4": 14.12, "B2GP-PLYP-D3(BJ)": 13.81, "CCSD(T)": 13.66}, "agreement": "They agree on its sign, and span 0.60 eV (4% of ωB97M-V's).", "of_which_eV": {"zero-point": -0.03, "spin–orbit": -0.25}, "dissociation_energy_of_IrClBr2⁺_into_these_in_ωB97M-V_eV": 4.1}, {"dissociative attachment": "e⁻ + IrClBr2 → IrClBr⁻ + Br", "eV": {"ωB97M-V": -1.3, "PBE0-D3(BJ)": -0.84, "r²SCAN-D4": -0.62, "B2GP-PLYP-D3(BJ)": -0.97, "CCSD(T)": -1.13}, "agreement": "They agree on its sign, and span 0.68 eV (52% of ωB97M-V's).", "of_which_eV": {"zero-point": -0.03, "spin–orbit": -0.24}, "dissociation_energy_of_IrClBr2⁻_into_these_in_ωB97M-V_eV": 2.26}, {"dissociative attachment": "e⁻ + IrClBr2 → IrClBr + Br⁻", "eV": {"ωB97M-V": -1.42, "PBE0-D3(BJ)": -1.11, "r²SCAN-D4": -1.02, "B2GP-PLYP-D3(BJ)": -1.09, "CCSD(T)": -1.27}, "agreement": "They agree on its sign, and span 0.40 eV (28% of ωB97M-V's).", "of_which_eV": {"zero-point": -0.03, "spin–orbit": -0.04}, "dissociation_energy_of_IrClBr2⁻_into_these_in_ωB97M-V_eV": 2.13}, {"ion pair": "e⁻ + IrClBr2 → IrClBr⁺ + Br⁻ + e⁻", "eV": {"ωB97M-V": 8.49, "PBE0-D3(BJ)": 8.48, "r²SCAN-D4": 8.52, "B2GP-PLYP-D3(BJ)": 8.59, "CCSD(T)": 8.52}, "agreement": "They agree on its sign, and span 0.11 eV (1% of ωB97M-V's).", "of_which_eV": {"zero-point": -0.03, "spin–orbit": -0.06}}]}], "notes": ["In ωB97M-V the lowest dissociative ionisation here is e⁻ + IrClBr2 → IrClBr⁺ + Br + 2 e⁻, at 11.72 eV. It's the lowest in the other methods too.", "In ωB97M-V the lowest dissociative attachment here is e⁻ + IrClBr2 → IrClBr + Br⁻, at -1.42 eV. It's the lowest in the other methods too."]}, "structures": [{"species": "IrClBr2", "spin": "triplet", "⟨S²⟩_in_ωB97M-V": 2.02, "spins_relaxed": ["singlet", "triplet", "quintet"], "electronic_energies_of_other_low_spins_over_this_one_eV": {"singlet": {"ωB97M-V": 0.21, "PBE0-D3(BJ)": 0.28, "r²SCAN-D4": 0.34, "B2GP-PLYP-D3(BJ)": 0.18}, "quintet": {"ωB97M-V": 0.35, "PBE0-D3(BJ)": 0.34, "r²SCAN-D4": 0.3, "B2GP-PLYP-D3(BJ)": 0.44}}, "starts_relaxed": {"by the learned potential": 54, "by DFT": 16}, "in_ωB97X-D3(BJ)": {"parts": [{"part": "Ir", "count": 1, "Hirshfeld_charge_e": 0.21, "Hirshfeld_spin": 1.35}, {"part": "Cl", "count": 1, "distances_Å": {"Ir–Cl": 2.184}, "Hirshfeld_charge_e": -0.1, "Hirshfeld_spin": 0.25}, {"part": "Br", "count": 1, "distances_Å": {"Ir–Br": 2.31}, "Hirshfeld_charge_e": -0.05, "Hirshfeld_spin": 0.13}, {"part": "Br", "count": 1, "distances_Å": {"Ir–Br": 2.31}, "Hirshfeld_charge_e": -0.06, "Hirshfeld_spin": 0.27}], "angles_degrees": {"Br–Ir–Br": [103], "Br–Ir–Cl": [103, 154]}, "zero_point_energy_eV": 0.077, "harmonic_wavenumbers_cm⁻¹": "69 84 98 286 295 415", "atoms_Å": "Ir 0.000 0.000 0.000; Cl -1.983 -0.708 0.578; Br 1.208 -0.147 1.963; Br 1.552 0.821 -1.502"}}, {"species": "IrClBr2⁺", "spin": "quartet", "⟨S²⟩_in_ωB97M-V": 3.77, "spins_relaxed": ["doublet", "quartet", "sextet"], "electronic_energies_of_other_low_spins_over_this_one_eV": {"doublet": {"ωB97M-V": 0.02, "PBE0-D3(BJ)": 0.04, "r²SCAN-D4": 0.05, "B2GP-PLYP-D3(BJ)": -0.04}}, "starts_relaxed": {"by the learned potential": 44, "by DFT": 17}, "in_ωB97X-D3(BJ)": {"parts": [{"part": "Ir", "count": 1, "Hirshfeld_charge_e": 0.42, "Hirshfeld_spin": 1.7}, {"part": "Cl", "count": 1, "distances_Å": {"Ir–Cl": 2.15}, "Hirshfeld_charge_e": 0.1, "Hirshfeld_spin": 0.38}, {"part": "Br", "count": 1, "distances_Å": {"Ir–Br": 2.238}, "Hirshfeld_charge_e": 0.28, "Hirshfeld_spin": 0.47}, {"part": "Br", "count": 1, "distances_Å": {"Ir–Br": 2.272}, "Hirshfeld_charge_e": 0.2, "Hirshfeld_spin": 0.46}], "angles_degrees": {"Br–Ir–Br": [105], "Br–Ir–Cl": [108, 147]}, "zero_point_energy_eV": 0.084, "harmonic_wavenumbers_cm⁻¹": "61 85 93 316 339 462", "atoms_Å": "Ir 0.000 0.000 0.000; Cl -1.991 -0.669 0.460; Br 1.209 -0.135 1.878; Br 1.433 0.794 -1.574"}}, {"species": "IrClBr2⁻", "spin": "doublet", "⟨S²⟩_in_ωB97M-V": 0.76, "spins_relaxed": ["doublet", "quartet"], "electronic_energies_of_other_low_spins_over_this_one_eV": {"quartet": {"ωB97M-V": 0.09, "PBE0-D3(BJ)": 0.06, "r²SCAN-D4": 0.05, "B2GP-PLYP-D3(BJ)": 0.16}}, "starts_relaxed": {"by the learned potential": 40, "by DFT": 17}, "in_ωB97X-D3(BJ)": {"parts": [{"part": "Ir", "count": 1, "Hirshfeld_charge_e": -0.01, "Hirshfeld_spin": 0.85}, {"part": "Cl", "count": 1, "distances_Å": {"Ir–Cl": 2.271}, "Hirshfeld_charge_e": -0.34, "Hirshfeld_spin": 0.09}, {"part": "Br", "count": 1, "distances_Å": {"Ir–Br": 2.372}, "Hirshfeld_charge_e": -0.3, "Hirshfeld_spin": -0.01}, {"part": "Br", "count": 1, "distances_Å": {"Ir–Br": 2.401}, "Hirshfeld_charge_e": -0.35, "Hirshfeld_spin": 0.08}], "angles_degrees": {"Br–Ir–Br": [96], "Br–Ir–Cl": [96, 169]}, "zero_point_energy_eV": 0.068, "harmonic_wavenumbers_cm⁻¹": "57 70 110 238 276 345", "atoms_Å": "Ir 0.000 0.000 0.000; Cl -2.046 -0.724 0.669; Br 1.086 -0.435 2.063; Br 1.945 0.850 -1.121"}}], "notes_on_the_results": {"doubts": ["The methods disagree on the spin of IrClBr2⁺: the doublet is lower in B2GP-PLYP-D3(BJ), by up to 0.04 eV. The relaxed IrClBr2⁺ is taken as the quartet in every method.", "The quartet of IrClBr2⁻ lies too close to its doublet to be sure of its spin.", "The triplet of IrBr2⁺ lies too close to its quintet to be sure of its spin.", "The triplet of IrClBr⁺ lies too close to its quintet to be sure of its spin."]}, "run_times": ["search over shapes, conformers and spins, with the learned potential OrbMol-v2, 2 runs (3 to 4 atoms): 10 to 17 s each on 4 vCPUs (AMD EPYC).", "ωB97X-D3(BJ) relaxations of a neutral species, with its vibrations, and its single points in four functionals and with spin–orbit coupling, and its ions at that structure, its Hartree–Fock orbitals and its dipole in small fields, in PySCF (4 atoms): 2,615 s on 8 vCPUs (AMD EPYC).", "CCSD(T) in a quadruple-zeta basis, in PySCF, 6 runs (4 atoms): 788 to 1,799 s each on 16 vCPUs (AMD EPYC, Intel Xeon).", "search over the ions' shapes, conformers and spins, with the learned potential OrbMol-v2, 3 runs (3 to 4 atoms): 24 to 29 s each on 4 vCPUs (AMD EPYC).", "ωB97X-D3(BJ) relaxations of a cation, with its vibrations, and its single points in four functionals and with spin–orbit coupling, in PySCF (4 atoms): 1,687 s on 8 vCPUs (AMD EPYC).", "ωB97X-D3(BJ) relaxations of an anion, with its vibrations, and its single points in four functionals and with spin–orbit coupling, in PySCF (4 atoms): 2,044 s on 8 vCPUs (AMD EPYC).", "ωB97X-D3(BJ) relaxations of a neutral species, with its vibrations, and its single points in four functionals and with spin–orbit coupling, and its ions at that structure, its Hartree–Fock orbitals and its dipole in small fields, in PySCF, 4 runs (1 to 3 atoms): 18 to 1,085 s each on 4 vCPUs (AMD EPYC).", "CCSD(T) in a quadruple-zeta basis, in PySCF, 12 runs (3 atoms): 257 to 732 s each on 8 vCPUs (AMD EPYC, Intel Xeon).", "ωB97X-D3(BJ) relaxations of a cation, with its vibrations, and its single points in four functionals and with spin–orbit coupling, in PySCF, 4 runs (1 to 3 atoms): 14 to 1,847 s each on 4 vCPUs (AMD EPYC, Intel Xeon).", "ωB97X-D3(BJ) relaxations of an anion, with its vibrations, and its single points in four functionals and with spin–orbit coupling, in PySCF, 4 runs (1 to 3 atoms): 13 to 1,379 s each on 4 vCPUs (AMD EPYC).", "CCSD(T) in a quadruple-zeta basis, in PySCF, 6 runs (1 atoms): 6 to 16 s each on 4 vCPUs (AMD EPYC)."]}